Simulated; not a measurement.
{"formula": "Pd3Au4Bi", "space_group": "I4/mmm", "property": "relaxed structure and formation energy", "method": {"name": "r²SCAN", "program": "dft", "known_error": "On alloys and other crystals with few anions or none in our tests, it missed measured formation enthalpies by 0.05 eV per atom and volumes by 1.5% on average. Its competing phases and elements may have used any of our builds. Put on one zero, their energies agreed within 0.13 meV per atom in nine of ten, but about one magnetic run in fifty ended in another state."}, "notes": ["A learned potential took the relaxation's first steps, and DFT finished it. No distortion of lower symmetry was looked for, except any that an order of spins or orbitals brings, so the crystal may be unstable against one.", "The values with spin–orbit coupling rest on a further run, with no atom moved. All the others leave it out. In our tests on four compounds of Pb, formation energies lay 0.12 eV per atom below measured enthalpies on average without the coupling, and 0.03 below with it.", "The hull is built from a list of measured and predicted phases of these elements, in the same method. Most of those were relaxed by a learned potential and then loosely by DFT, which in a few left the potential's cell as it was.", "In our tests the cohesive energies of 22 transition metals missed by 0.4 eV per atom on average, and a compound carries its elements' errors in proportion.", "Without spin–orbit coupling, which lowers free atoms of Tl, Pb, Bi and Po, the cohesive energy is too high.", "The states at the Fermi level are averaged over about 0.1 eV.", "A label such as Pd1 counts that element's sites, in the structure's order.", "The formation energy is relative to fcc Pd (ferromagnetic in r²SCAN, unlike the real metal; the moments lower that metal by about 10 meV per Pd atom), fcc Au and rhombohedral Bi.", "Our list of phases has no other structure of this formula, so none was compared."], "structure": {"cell": {"a": 4.108, "c": 16.802}, "sites": [["Pd", "2a", 0, 0, 0], ["Pd", "4e", 0, 0, 0.2497], ["Au", "8g", 0, 0.5, 0.1353], ["Bi", "2b", 0, 0, 0.5]], "relaxed_in": "r²SCAN", "before_relaxation": {"source": "a calculated one from the Alexandria database", "space_group": "I4/mmm", "cell": {"a": 4.16, "c": 16.841}, "sites": [["Pd", "2a", 0, 0, 0], ["Pd", "4e", 0, 0, 0.2497], ["Au", "8g", 0, 0.5, 0.1347], ["Bi", "2b", 0, 0, 0.5]]}}, "values": {"formation_energy_eV_per_atom": -0.077, "energy_above_hull_meV_per_atom": 77, "cohesive_energy_eV_per_atom": 3.61, "band_gap_eV": 0.0, "states_at_fermi_level_per_eV_per_atom": 0.36, "unenhanced_sommerfeld_coefficient_mJ_per_K2_per_mol_of_atoms": 0.85, "density_g_per_cm3": 15.41, "volume_Å3_per_atom": 17.72, "magnetic_order": "none", "formation_energy_with_spin_orbit_eV_per_atom": -0.051, "band_gap_with_spin_orbit_eV": 0.0, "states_at_fermi_level_with_spin_orbit_per_eV_per_atom": 0.37, "dimensions_of_bonding": 3, "is_polar": false, "nearest_neighbours_Å": {"Pd–Au": 2.81, "Pd–Bi": 2.9}, "neighbours": {"Pd1": "4 Bi at 2.90 Å and 8 Au at 3.06 Å [cuboctahedron]", "Pd2": "8 Au (4 at 2.81 and 4 at 2.82 Å) and 4 Pd at 2.90 Å [cuboctahedron]", "Au": "6 Pd (2 at 2.81, 2 at 2.82 and 2 at 3.06 Å), 4 Au at 2.90 Å and 2 Bi at 3.06 Å [cuboctahedron]", "Bi": "4 Pd at 2.90 Å and 8 Au at 3.06 Å [cuboctahedron]"}, "lowest_mixture_of_other_formulas": [{"formula": "Pd3Au8", "space_group": "C2/m", "share_of_atoms": 0.688, "formation_energy_eV_per_atom": -0.099, "structure_is_from": "Alexandria"}, {"formula": "PdBi", "space_group": "P6_3/mmc", "share_of_atoms": 0.167, "formation_energy_eV_per_atom": -0.298, "structure_is_from": "the Materials Project"}, {"formula": "Pd5Bi2", "space_group": "C2/m", "share_of_atoms": 0.146, "formation_energy_eV_per_atom": -0.256, "structure_is_from": "the Materials Project"}], "energy_above_that_mixture_meV_per_atom": 77}, "notes_on_the_results": {"notes": ["No lower state came from starting with parallel spins."]}, "run_times": {"relaxation_and_ground_state": ["The learned potential PET-MAD, first guess at the structure, which DFT may not use (8 atoms): 12 s on 4 vCPUs (AMD EPYC).", "r²SCAN single point, 5 runs (8 atoms): from 8 s (243 k-points, spin-polarised, light settings) to 14 s (576 k-points) on 4 vCPUs (AMD EPYC), summing to 51 s.", "r²SCAN relaxation (8 atoms, 243 k-points, 5 steps): 18 s on 4 vCPUs (AMD EPYC).", "r²SCAN single point with band energies (8 atoms, 400 k-points, bands at 157 k-points): 29 s on 4 vCPUs (AMD EPYC).", "r²SCAN single point with density of states (8 atoms, 147 k-points, 1,176-point k-mesh for the density of states): 17 s on 4 vCPUs (AMD EPYC).", "r²SCAN+SOC single point with density of states (8 atoms, 147 k-points, 1,176-point k-mesh for the density of states): 20 s on 16 vCPUs (AMD EPYC).", "Together these used 14 vCPU-minutes."]}}